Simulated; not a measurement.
{"formula": "PaAs", "space_group": "Fm-3m", "property": "plasma frequency and Fermi velocity", "method": {"name": "r²SCAN", "program": "The DFT code and BoltzTraP2 26.3.1", "known_error": "In our tests on 28 metals, its plasma frequencies missed the measured ones by 13% in the median and were mostly too high, most of all in the magnets Fe and FeSn, at 1.7 and 2.6 times the measured."}, "notes": ["BoltzTraP2 interpolated the bands from 897 irreducible k-points. The sums over the Fermi surface are at 300 K, without spin–orbit coupling. The plasma frequency is Drude's, unscreened. All electrons are taken to have one mean free path λ, which isn't calculated. Correlations that make electrons heavier are left out.", "In reality an actinide's 5f bands are much changed by spin–orbit coupling and by correlation, which are left out, so these figures are only a rough guide wherever those bands reach the Fermi level.", "The remaining notes are on the crystal's structure and ground state.", "Few compounds of Pa have been made, so a missing competing phase is likelier than usual.", "DFT can miss strong correlation in the 5f bands of protactinium, so the real states at the Fermi level may be quite different."], "structure": {"cell": {"a": 5.782}, "sites": [["Pa", "4a", 0, 0, 0], ["As", "4b", 0.5, 0.5, 0.5]], "relaxed_in": "r²SCAN", "starting_structure": "a calculated one from the Materials Project"}, "values": {"plasma_frequency_eV": 2.43, "rms_fermi_velocity_1e5_m_per_s": 2.58, "resistivity_times_mean_free_path_1e-16_ohm_m2": 25.1}, "ground_state": {"method": "r²SCAN", "program": "dft", "energy_above_hull_meV_per_atom": 0, "magnetic_order": "none"}, "run_times": {"this_property": ["r²SCAN single point with band energies, 7 runs (2 atoms, 1,024 k-points): from 4 s (bands at 72 k-points) to 10 s (bands at 897 k-points) on 4 vCPUs (AMD EPYC), summing to 41 s.", "BoltzTraP2, band interpolation and Boltzmann transport, 4 runs (2 atoms, 4 bands): from 5 s (72 irreducible k-points) to 16 s (897 irreducible k-points) on 4 vCPUs (AMD EPYC), summing to 35 s.", "Together these used 5.1 vCPU-minutes."]}}